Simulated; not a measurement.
{"formula": "Ba2LaAg", "space_group": "P4mm", "property": "orbital make-up of the electronic states", "method": {"name": "r²SCAN, with Löwdin's projections of the states", "program": "our DFT code", "known_error": "In our tests on 61 crystals, our DFT code and VASP agreed within 0.05 eV on a centre and 1 point on a share nine times in ten, but another choice of orbitals often changes a share by 10 to 60% of itself, and typically moves a centre by 0.1 eV, or by 0.3 for an early metal's d and 0.7 for a metal's p."}, "notes": ["Our DFT code projects the states on free atoms' orbitals, made orthogonal by Löwdin's method, and our own script averages over energy, so counts and shares are approximate.", "A shell's centre is the mean energy of the middle 80% of its filled states, over all its element's atoms, and its marks are the means around their 10% and 90% points. Its count includes its share of the bonds, so a formally empty shell has one too.", "Energies are from the Fermi level, and states are counted down to −12 eV, or −17 for Ba 5p and La 5d. A shell may have gaps between its marks, so its centre is a mean and needn't be a level. Weight in a distant band can pull a mark far out, and the centre too.", "Densities of states are of both spins, and are converged to about 5%, except beside narrow peaks and in dips. Those at the Fermi level are averaged over about 0.1 eV, so beside a steep edge they take in its tail.", "The rest of the states lies in shells that aren't named, such as most elements' outer s, or in no orbital, as between the atoms. Most metals' empty p shells aren't projected on, so their neighbours' counts and shares take in part of that weight.", "The empty d shell of Ba is projected on for the shares, and not for the counts.", "The d shells of Ba and La are wide enough to take in part of the neighbours' states, so their weight in the filled states and at the Fermi level can be too high.", "The f shell of La is empty in the free atom, so its count is mixed in from other states, and its weight in the filled states and at the Fermi level depends much on the projection.", "These states are calculated without spin–orbit coupling, which would split Ba 5p.", "The remaining notes are on the crystal's structure and ground state.", "r²SCAN can give a metal moments that are too large, or that the real one lacks, and can choose the wrong order."], "structure": {"cell": {"a": 4.058, "c": 10.444}, "sites": [["Ba", "1a", 0, 0, 0], ["Ba", "1b", 0.5, 0.5, 0.365], ["La", "1a", 0, 0, 0.6443], ["Ag", "1b", 0.5, 0.5, 0.7911]], "relaxed_in": "r²SCAN", "starting_structure": "a calculated one from the Alexandria database"}, "values": {"filled_shells": {"Ba 5p": {"electrons_per_atom": 6.0, "centre_eV": -14.47, "lower_mark_eV": -14.8, "upper_mark_eV": -14.2}, "La 5d": {"electrons_per_atom": 2.6, "centre_eV": -1.01, "lower_mark_eV": -3.6, "upper_mark_eV": -0.2}, "La 4f": {"electrons_per_atom": 0.1, "centre_eV": -1.04, "lower_mark_eV": -4.7, "upper_mark_eV": -0.1}, "Ag 4d": {"electrons_per_atom": 9.8, "centre_eV": -4.9, "lower_mark_eV": -5.0, "upper_mark_eV": -4.7}}, "states_at_the_fermi_level_per_eV_per_atom": 0.85, "mean_states_per_eV_per_atom_in_ranges_from_the_fermi_level": {"−1.5 to 0 eV": 0.89, "−0.3 to 0 eV": 0.96, "0 to 0.3 eV": 1.19, "0 to 1.5 eV": 1.43}, "shares_at_the_fermi_level_percent": {"Ba 5d": 47, "La 5d": 31, "La 4f": 3, "Ag 4d": 1, "the rest": 17}, "states_at_the_fermi_level_per_eV_per_atom_of_its_element": {"Ba 5d": 0.8, "La 5d": 1.06, "La 4f": 0.1, "Ag 4d": 0.05}}, "ground_state": {"method": "r²SCAN", "program": "our DFT code", "energy_above_hull_meV_per_atom": 57, "magnetic_order": "antiferromagnetic"}, "notes_on_the_results": {"notes": ["Within 1.5 eV of the Fermi level the density of states, per eV and atom and averaged over about 0.1 eV, is highest (3.39) at the upper end of that range. Within 1.5 eV of the Fermi level it is lowest (0.38) at −1.35 eV."]}, "run_times": {"this_property": ["Our DFT code, r²SCAN single point with density of states, 2 runs (8 atoms, 243 k-points, 1,024-point k-mesh for the density of states, spin-polarised): 77 to 87 s each on 16 vCPUs (AMD EPYC).", "Of these, the runs added for the analysis of the shells (methods run: r²SCAN) used 21 vCPU-minutes.", "Of these, the runs added for the analysis of the Fermi level (methods run: r²SCAN) used 23 vCPU-minutes.", "A calculation may also rest on runs that weren't added for it."]}}